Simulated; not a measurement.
{"formula": "MgZrPd", "space_group": "P-62m", "property": "orbital make-up of the electronic states", "method": {"name": "r²SCAN, with Löwdin's projections of the states", "program": "our DFT code", "known_error": "In our tests on 61 crystals, our DFT code and VASP agreed within 0.05 eV on a centre and 1 point on a share nine times in ten, but another choice of orbitals often changes a share by 10 to 60% of itself, and typically moves a centre by 0.1 eV, or by 0.3 for an early metal's d and 0.7 for a metal's p."}, "notes": ["Our DFT code projects the states on free atoms' orbitals, made orthogonal by Löwdin's method, and our own script averages over energy, so counts and shares are approximate.", "A shell's centre is the mean energy of the middle 80% of its filled states, over all its element's atoms, and its marks are the means around their 10% and 90% points. Its count includes its share of the bonds, so a formally empty shell has one too.", "Energies are from the Fermi level, and states are counted down to −12 eV, or −17 for Zr 4d. A shell may have gaps between its marks, so its centre is a mean and needn't be a level. Weight in a distant band can pull a mark far out, and the centre too.", "Densities of states are of both spins, and are converged to about 5%, except beside narrow peaks and in dips. Those at the Fermi level are averaged over about 0.1 eV, so beside a steep edge they take in its tail.", "The rest of the states lies in shells that aren't named, such as most elements' outer s, or in no orbital, as between the atoms. Most metals' empty p shells aren't projected on, so their neighbours' counts and shares take in part of that weight."], "values": {"filled_shells": {"Zr 4d": {"electrons_per_atom": 3.2, "centre_eV": -1.91, "lower_mark_eV": -4.4, "upper_mark_eV": -0.2}, "Pd 4d": {"electrons_per_atom": 9.3, "centre_eV": -3.83, "lower_mark_eV": -4.5, "upper_mark_eV": -2.9}}, "states_at_the_fermi_level_per_eV_per_atom": 0.79, "mean_states_per_eV_per_atom_in_ranges_from_the_fermi_level": {"−1.5 to 0 eV": 0.58, "−0.3 to 0 eV": 0.78, "0 to 0.3 eV": 0.89, "0 to 1.5 eV": 0.82}, "shares_at_the_fermi_level_percent": {"Zr 4d": 58, "Pd 4d": 7, "the rest": 34}, "states_at_the_fermi_level_per_eV_per_atom_of_its_element": {"Zr 4d": 1.38, "Pd 4d": 0.17}}, "structure": {"cell": {"a": 7.366, "c": 3.636}, "sites": [["Mg", "3f", 0.253, 0, 0], ["Zr", "3g", 0.5883, 0, 0.5], ["Pd", "1b", 0, 0, 0.5], ["Pd", "2c", "1/3", "2/3", 0]], "relaxed_in": "r²SCAN", "starting_structure": "a calculated one from the Open Quantum Materials Database"}, "ground_state": {"method": "r²SCAN", "program": "our DFT code", "energy_above_hull_meV_per_atom": 52, "magnetic_order": "none"}, "notes_on_the_results": {"notes": ["Within 1.5 eV of the Fermi level the density of states, per eV and atom and averaged over about 0.1 eV, is highest (1.10) at the upper end of that range. Within 1.5 eV of the Fermi level it is lowest (0.25) at the lower end of that range."]}, "run_times": {"this_property": ["Our DFT code, r²SCAN single point with density of states (9 atoms, 360 k-points, 2,178-point k-mesh for the density of states): 25 s on 16 vCPUs (AMD EPYC)."]}}